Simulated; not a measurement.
{"formula": "LaScSi", "space_group": "I4/mmm", "property": "plasma frequency and Fermi velocity", "method": {"name": "r²SCAN", "program": "The DFT code and BoltzTraP2 26.3.1", "known_error": "In our tests on 28 metals, its plasma frequencies missed the measured ones by 13% in the median and were mostly too high, most of all in the magnets Fe and FeSn, at 1.7 and 2.6 times the measured."}, "notes": ["BoltzTraP2 interpolated the bands from 157 irreducible k-points. The sums over the Fermi surface are at 300 K, without spin–orbit coupling. The plasma frequency is Drude's, unscreened. All electrons are taken to have one mean free path λ, which isn't calculated. Correlations that make electrons heavier are left out.", "These are the figures of the magnetic order that is given, and can change much with that order.", "The remaining notes are on the crystal's structure and ground state.", "r²SCAN can give a metal moments that are too large, or that the real one lacks, and can choose the wrong order."], "structure": {"cell": {"a": 4.352, "c": 16.283}, "sites": [["La", "4e", 0, 0, 0.177], ["Sc", "4c", 0, 0.5, 0], ["Si", "4e", 0, 0, 0.3827]], "relaxed_in": "r²SCAN", "starting_structure": "a calculated one from the Materials Project"}, "values": {"plasma_frequency_eV": 2.11, "rms_fermi_velocity_1e5_m_per_s": 2.85, "resistivity_times_mean_free_path_1e-16_ohm_m2": 33.0, "lowest_plasma_frequency_eV": 1.5, "highest_plasma_frequency_eV": 2.36, "resistivity_times_mean_free_path_along_best_axis_1e-16_ohm_m2": 26.5, "resistivity_times_mean_free_path_along_worst_axis_1e-16_ohm_m2": 64.5, "spin_polarisation_of_current_percent": 50}, "ground_state": {"method": "r²SCAN", "program": "dft", "energy_above_hull_meV_per_atom": 0, "magnetic_order": "ferromagnetic"}, "notes_on_the_results": {"notes": ["The plasma frequency is 2.36 eV in the ab plane and 1.50 along c, with a root mean square of 2.11.", "The resistivity times λ is 26.5 × 10⁻¹⁶ Ω m² in the ab plane and 64.5 along c, with a harmonic mean of 33.0.", "The mean plasma frequency is 1.83 eV for the majority spin and 1.06 eV for the minority spin, which add in squares. In these sums the two spins have 0.44 and 0.10 states per eV and atom, with root-mean-square velocities of 2.73 and 3.32 × 10⁵ m/s. With one relaxation time, the current's spin polarisation is 50%, in favour of the majority spin."]}, "run_times": {"this_property": ["r²SCAN single point with band energies, 3 runs (6 atoms, 576 k-points, spin-polarised): from 13 s (bands at 60 k-points) to 31 s (bands at 320 k-points) on 16 vCPUs, summing to 68 s.", "BoltzTraP2, band interpolation and Boltzmann transport, 2 runs (6 atoms, 10 bands): 5 s (60 irreducible k-points) and 5 s (157 irreducible k-points) on 4 vCPUs (Intel Xeon).", "Together these used 19 vCPU-minutes."]}}